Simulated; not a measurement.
{"formula": "TlNdS2", "space_group": "R-3m", "property": "point defect", "of": {"defect": "Mg on Nd's site"}, "method": {"name": "HSE06 supercell at one k-point, with the atoms held where r²SCAN+rVV10 left them after a search in PBEsol, and corrected for its size", "program": "VASP 6.6.1, with our DFT code for the band gap and the permittivities, and pydefect 0.10.1 for the correction"}, "notes": ["Charges from +1 to −1 were calculated, in a supercell of 48 atoms whose images lie 11.4 Å apart. There, at one mean-value k-point, away from Γ, VASP relaxed ten defect structures with PBEsol, and then, with r²SCAN+rVV10, the best at each charge that the defect held. A relaxation stops, often at its first step in the second functional, once it is predicted to gain under 4 meV more in the first or 8 meV in the second, and that gain is counted. One that runs out of steps may have up to 50 meV left. The size correction (after Kumagai and Oba) uses a static permittivity of 20 to 27 by axis.", "Only the nearest neighbours are listed, so longer bonds may be left out.", "A shallow level's depth isn't the hybrid's own, since the model takes its mass and permittivity from the study in r²SCAN.", "The remaining notes are on the crystal's structure and ground state.", "Nd is calculated as trivalent, with its 4f electrons held in the core, so their moment and levels are left out. Its PAW file is pslibrary's, regenerated with an added f projector that was set by agreement with VASP.", "The gap in r²SCAN+rVV10 is typically 20 to 30% too narrow, by our tests.", "The ground state's values with spin–orbit coupling are our DFT code's without it, plus the changes that VASP finds in r²SCAN, since our DFT code can't add it with our PAW files that hold 4f electrons in the core."], "caution": "Some of these results are doubtful; see the notes after them.", "values": {"host_band_gap_eV": 2.16, "stable_charges": [0, -1], "transition_levels": [{"charges": "0/-1", "above_valence_band_eV": 0.0, "below_conduction_band_eV": 2.16, "kind": "shallow acceptor"}]}, "structure": {"cell": {"a": 4.145, "c": 22.288}, "sites": [["Tl", "3a", 0, 0, 0], ["Nd", "3b", 0, 0, 0.5], ["S", "6c", 0, 0, 0.2358]], "relaxed_in": "r²SCAN+rVV10", "starting_structure": "a calculated one from the Materials Project"}, "ground_state": {"method": "r²SCAN+rVV10", "program": "our DFT code", "energy_above_hull_meV_per_atom": 0, "magnetic_order_without_4f_moments": "none"}, "notes_on_the_results": {"notes": ["VASP then ran HSE06 on two of the defect's structures and on the perfect cell, with the atoms held. Those are the states that were stable in r²SCAN or might become so, and the hybrid hasn't tested any other charge. The valence-band top is the perfect cell's highest level, moved by r²SCAN's step from its k-point to the true top, and the gap of 2.2 eV is HSE06's by our DFT code. These values leave out spin–orbit coupling, which hardly changes the ground state's gap. The 4f electrons of Nd are held in the core, so any band edge, level or trapping that they would bring is left out.", "As the Fermi level rises through the gap, the defect's charge goes from 0 to −1. (0/−1) is shallow: no deeper state of its hole was found, and a hydrogen-like model with a calculated band mass of 0.35 free-electron masses binds it by under 0.01 eV. No positive state was found to be stable in the gap.", "Counting from the valence-band top, the study from r²SCAN+rVV10's energies, in the same gap, has (0/−1) shallow, under 0.01 eV from the valence-band top by a hydrogen-like model.", "At a charge of −1, it has 6 S at 2.73 to 2.76 Å, where Nd had 6 S at 2.85 Å.", "In HSE06 some of the charge is in a band at a charge of 0, so that state is left out.", "These further numbers aren't settled. A state at a charge of 0 isn't counted, since some of the charge is in a band. If it is counted, then by HSE06's own states, at 0 and −1, (0/−1) lies 0.04 eV inside the valence band. The energy of so spread a hole depends on the cell. At its one k-point, the perfect crystal's highest filled level lies 0.28 eV below the valence-band top, and the hole gains up to 0.10 eV by exchange with itself."], "on_the_method": {"known_error": "Only two deep acceptors' levels were checked, which were 0.06 and 0.13 eV deeper than measured."}}, "run_times": {"this_property": ["Our DFT code, r²SCAN single point, 2 runs (4 atoms): 5 s (100 k-points) and 6 s (392 k-points) on 4 vCPUs (AMD EPYC).", "Our DFT code, r²SCAN single point with band energies, 3 runs (4 atoms): from 6 s (100 k-points, bands at 42 k-points) to 8 s (100 k-points, bands at 68 k-points) on 4 vCPUs (AMD EPYC), summing to 20 s.", "Our DFT code, HSE06 single point with band energies, 2 runs (4 atoms, 100 k-points): 2.1 min (bands at 1 k-point) and 2.5 min (bands at 3 k-points) on 16 vCPUs (AMD EPYC).", "Our DFT code, r²SCAN DFPT Γ-point phonons, permittivity and Born charges with their ground state (4 atoms, 196 k-points, 256-point k-mesh for the field's response in a reduced basis, 1,920-point k-mesh for the sum of the electric susceptibility): 4.1 min on 4 vCPUs (AMD EPYC).", "pydefect, finite-size charge corrections, 11 runs: 2 s each on 4 vCPUs, summing to 22 s.", "Its runs, timed or not, include those on the perfect crystal, and the semilocal search for the defect's structures."]}}